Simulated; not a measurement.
{"property": "capture of carriers at a defect's level", "host": "α-quartz SiO₂", "formula": "SiO2", "space_group": "P3_221", "defect": "Ga on a site of Si next to Ga on a site of Si", "symbol": "Ga_Si–Ga_Si", "level": "(+1/0)", "series": ["Capture at the levels of Ga_Si–Ga_Si in α-quartz SiO₂", "Capture at the (+1/0) level of Ga_Si in α-quartz SiO₂, alone and with a neighbouring defect"], "method": "Every value is calculated by DFT, and not measured, in our plane-wave PAW DFT code. Each is under its method's name: the screened hybrid HSE06; DD-r²SCAN, which is r²SCAN with a share of 1/ε∞ = 0.417 of unscreened exact exchange; the middle-range hybrid HISS; or plain r²SCAN, whose gap is too narrow. The cell has 144 sites, on r²SCAN's lattice, with one mean-value k-point and smooth cutoffs centred on 510 eV (HSE06 and HISS) and 540 eV (DD-r²SCAN and r²SCAN). Each charge's start came from a search of many sites, shapes and spins in r²SCAN and HSE06, on an earlier build. HSE06 relaxed those starts. To find two states that a downhill path joins, one charge's structure is then given the other charge and relaxed. Each method relaxed both states at those spins, and followed each along the line through the minima, with closed shells kept unpolarised. Lower electronic states were searched for at both minima's structures, and not at the other points. The points take a looser SCF tolerance than the default, which moved a test's energy by under 0.2 meV. Where the carrier leaves its orbital on the defect, the difference of the two curves is extended as a straight line. Levels have Kumagai and Oba's correction (Phys. Rev. B 89, 195205), and count from that method's own band edges. The ions beyond the cell are added, as a second vibration that a point charge displaces, to the relaxation energies, Huang–Rhys factors, light, barriers and cross-sections. Cross-sections follow Alkauskas, Yan and Van de Walle (Phys. Rev. B 90, 075202), on each method's anharmonic curves. All take HSE06's electron–phonon coupling with the bands within 26 meV of the edge, uncorrected for the cell's charge, and a point charge's Sommerfeld factor at HSE06's harmonic mean mass. That analysis is by our own code. There is no spin–orbit coupling, dispersion term, vibrational entropy or narrowing of the gap by vibrations.", "lab_check": {"result": "This kind missed most of the marks that were set before it was compared with measurements. Only its levels passed. The figures are HSE06's, mostly for Si, Ge and GaN, and no gate oxide or silicon nitride was checked.", "levels": "Passed in HSE06 and DD-r²SCAN, and missed in the other two. 55 of 57 were found, and missed by 0.13 eV on average (10% of the gap), and by up to 0.67. DD-r²SCAN's missed by 0.13, HISS's by 0.18 and r²SCAN's by 0.28. Differences within a host missed by 0.14 eV, which is 90% of their mean size, though those over 0.2 eV had the right sign in 93% of pairs. The only three in oxides (Ga₂O₃ and ZnO) were all about 0.4 eV too shallow (34 to 71% of their depth). HSE06's gaps of GaN and AlN are 8% too narrow, and the other hybrids' 5 to 16% too wide. Oxides' gaps may be further off.", "relaxation_energies": "Missed. 20 were too large by 0.17 eV on average (53% of the measured mean), as an offset and not a factor, and the other hybrids' were larger still. In GaN about 0.07 eV of that comes from how the measured ones are defined. Changes within a host were good to 28%, and those over 0.1 eV had the right sign in 96% of pairs. Ten phonon energies were 37% too low, largely as they leave out the ions beyond the cell.", "light": "Missed. All 16 energies were too low, by 0.45 eV on average (17%; DD-r²SCAN's missed by 12% and HISS's by 11%) and by up to 1.3 in ZnO, though changes over 0.2 eV within a host all had the right sign. Ten widths in GaN were within 11% on average, but their order was unreliable.", "cross_sections": "Missed badly. 30 of 44 got a value. The 16 that release under three times their relaxation energy were off by a median factor of 10, and by up to 10⁵. The other 14 were off by a median factor of about 6,000, and by up to 10¹⁰ or more, nearly all too low, as were all 7 at attractive centres.", "barriers": "Missed. The cross-sections' own had a value for only 11, which missed by 0.02 eV on average, or as much as their size. Of the 16 classical barriers on the curves, 8 were under 0.1 eV, and the rest were 0.12 to 2.3 eV. So a high barrier or a small cross-section here doesn't show that the real capture is slow."}, "known_error": "A random sample, of 69 levels of 25 defects, was repeated in HSE06 in a cell about twice as large, at one k-point. In gaps over 2 eV the levels moved by 0.3% of the gap on average, the relaxation energies by 1.5% of their mean and the barriers by 5% of theirs. In narrower gaps those were 1.3%, 7% and 27%, the last mostly in a few cases. Cross-sections typically moved under twofold, but at worst by over 10⁵ (in Ge). By the later, fuller set of those repeats, about one in nine distances between the minima, and one in seven Huang–Rhys factors, moved by 10% or more. Searching 26 crossings in all coordinates changed their barriers by about 20% of their mean, and lowered 5 by over 0.1 eV. In a small cell, VASP's HSE06 repeated 172 sums of the two relaxation energies to 0.3% of their mean in the wider gaps, and to 0.5% in the narrower. In one more it ended in another electronic state, and was 55% higher. A barrier that rests on an extended curve is rough. Searching 61 defects again, with three times the random moves, found a lower state at 7 of their 183 stable charges (4%).", "definitions": "Q is the mass-weighted distance along the straight line from the higher charge's minimum (x = 0) to the lower's (x = 1). A charge's relaxation energy is its energy at the other's structure above its own minimum. Its phonon energy is from the cell's curvature along Q about that minimum, and its Huang–Rhys factor counts the phonons in its relaxation. A barrier on the curves is the least classical energy at which the two states meet, with the carrier at its band's edge. Tunnelling or a crossing off the line can make a real activation energy far lower, and a repulsive centre's field adds to it. Marcus's is (released − λ)²/4λ, for the mean relaxation energy λ, where the two are within twofold. A capture is inverted if it releases more than the final charge's relaxation energy. Light's energies are vertical ones, between the level and that band's edge. They're given where they lie in the gap and both charges keep the carrier on the defect, and don't show that it glows. A width is at half height, for a Gaussian. It takes one vibration along the line for all those in the cell, and so is narrower than they would give wherever soft and stiff ones both take part. A cross-section is for direct capture by many phonons alone, into one final structure, and is the coefficient over √(3kT/m), with the density-of-states mass. It leaves out capture through excited or hydrogen-like states, other vibrations, Auger capture and light, so a real one can be far larger. The carrier is taken to be in its band, though many oxides trap holes by themselves. A host's atom between the sites, with an empty site beside it, has sometimes just swung aside by about 1 Å, with its bonds whole. A small v is a vacancy.", "notes_with_values_in_HSE06_unless_they_name_another_method": ["Some of these results are doubtful; see the notes after them."], "band_gap_eV": {"HSE06": 7.82, "DD-r²SCAN": 10.58, "HISS": 8.97, "r²SCAN": 6.61}, "level_above_valence_band_eV": {"HSE06": 0.29, "DD-r²SCAN": 1.97, "HISS": 0.85, "r²SCAN": 0.57}, "distance_between_the_minima_u½Å": {"HSE06": 3.08, "DD-r²SCAN": 3.22, "HISS": 3.23, "r²SCAN": 10.97}, "longest_move_of_an_atom_Å": {"HSE06": 0.22, "DD-r²SCAN": 0.24, "HISS": 0.24, "r²SCAN": 1.0}, "part_of_each_relaxation_energy_from_ions_beyond_the_cell_eV": 0.33, "states": [{"charge": 1, "net_spin_μB": 1, "structure_in_HSE06": "One Ga lies 0.31 Å from a 4-fold site of Si, with 4 O at 1.73 to 1.97 Å. One Ga lies 0.58 Å from a 4-fold site of Si, with 4 O at 1.71 to 2.00 Å. Those two atoms are 3.27 Å apart. Of the host's other atoms, these have drawn together: O–O from 2.65 to 1.48 Å.", "relaxation_is_a_rough_one_from_an_extended_curve_in": "HSE06, HISS and r²SCAN", "relaxation_energy_eV": {"HSE06": 1.06, "DD-r²SCAN": 1.53, "HISS": 1.42, "r²SCAN": 1.83}, "phonon_energy_meV": {"HSE06": 25, "DD-r²SCAN": 30, "HISS": 29, "r²SCAN": 20}, "Huang_Rhys_factor": {"HSE06": 31.0, "DD-r²SCAN": 43.0, "HISS": 40.0, "r²SCAN": 78.0}}, {"charge": 0, "net_spin_μB": 0, "structure_in_HSE06": "One Ga lies 0.32 Å from a 4-fold site of Si, with 4 O at 1.75 to 2.09 Å. One Ga lies 0.60 Å from a 4-fold site of Si, with 4 O at 1.72 to 2.02 Å. Those two atoms are 3.34 Å apart. Of the host's other atoms, these have drawn together: O–O from 2.65 to 1.49 Å.", "relaxation_energy_eV": {"HSE06": 1.43, "DD-r²SCAN": 1.78, "HISS": 1.73, "r²SCAN": 2.46}, "phonon_energy_meV": {"HSE06": 33, "DD-r²SCAN": 37, "HISS": 36, "r²SCAN": 24}, "Huang_Rhys_factor": {"HSE06": 36.0, "DD-r²SCAN": 42.0, "HISS": 41.0, "r²SCAN": 93.0}}], "electron_capture": {"reaction": "Ga_Si–Ga_Si(+1) + e⁻ → Ga_Si–Ga_Si(0)", "centre": "attractive", "energy_released_eV": {"HSE06": 7.53, "DD-r²SCAN": 8.61, "HISS": 8.13, "r²SCAN": 6.04}, "barrier_on_the_curves_eV": {"HSE06": "over 2.5", "DD-r²SCAN": "over 2.5", "HISS": "over 2.5", "r²SCAN": "over 2.5"}, "Marcus's_barrier_eV": {"HSE06": "over 2.5", "DD-r²SCAN": "over 2.5", "HISS": "over 2.5", "r²SCAN": 1.77}, "emitted_light_eV": {"HSE06": 6.1, "DD-r²SCAN": 6.83, "HISS": 6.4, "r²SCAN": 3.58}, "its_width_at_0_K_eV": {"HSE06": 0.66, "DD-r²SCAN": 0.7, "HISS": 0.69, "r²SCAN": 0.54}, "absorbed_light_that_frees_the_carrier_eV": {"DD-r²SCAN": 10.14}, "doubts_on_the_cross_section": "In HSE06 the capture releases over three times its relaxation energy, where one vibration gives far too little, and other routes usually take over. The coupling along the line is very weak, as it is where symmetry forbids it, so other vibrations, or a band just past the edge, may carry the capture. An attractive centre often captures much faster through its hydrogen-like states.", "direct_multiphonon_cross_section_at_300_K_cm²": {"HSE06": "under 1e-24", "DD-r²SCAN": "under 1e-24", "HISS": "under 1e-24"}, "in_HSE06": {"coupling_eV_per_u½Å": 0.0031, "coupling_taken_at": "Ga_Si–Ga_Si(+1)", "Sommerfeld_factor_at_300_K": 25.0}}, "hole_capture": {"reaction": "Ga_Si–Ga_Si(0) + h⁺ → Ga_Si–Ga_Si(+1)", "centre": "neutral", "energy_released_eV": {"HSE06": 0.29, "DD-r²SCAN": 1.97, "HISS": 0.85, "r²SCAN": 0.57}, "barrier_rests_on_an_extended_curve_in": "HSE06, DD-r²SCAN, HISS and r²SCAN", "barrier_on_the_curves_eV": {"DD-r²SCAN": 0.04, "HISS": 0.07}, "Marcus's_barrier_eV": {"HSE06": 0.18, "DD-r²SCAN": 0.02, "HISS": 0.08, "r²SCAN": 0.29}, "emitted_light_eV": {"DD-r²SCAN": 0.44}, "absorbed_light_that_frees_the_carrier_eV": {"HSE06": 1.72, "DD-r²SCAN": 3.75, "HISS": 2.58, "r²SCAN": 3.03}, "direct_multiphonon_cross_section_at_300_K_cm²": {"HSE06": 8.6e-17, "DD-r²SCAN": 6.8e-15, "HISS": 2e-15}, "its_range_among_the_hybrids_in_decades": 1.9, "in_HSE06": {"coupling_eV_per_u½Å": 0.02, "coupling_taken_at": "Ga_Si–Ga_Si(+1)", "Sommerfeld_factor_at_300_K": 1.0, "coefficient_at_300_K_cm³_per_s": 4.9e-10, "cross_section_cm²": {"150 K": 1.6e-17, "450 K": 2.1e-16}, "its_activation_energy_near_300_K_eV": 0.06}}, "agreement_between_methods": {"the_level_lies": {"in the gap's lower half": "HSE06, DD-r²SCAN, HISS and r²SCAN"}, "the_lower_barrier_on_the_curves_is": {"the hole's": "HSE06, DD-r²SCAN, HISS and r²SCAN"}, "the_electron's_capture_is": {"inverted": "HSE06, DD-r²SCAN, HISS and r²SCAN"}, "the_hole's_capture_is": {"not inverted": "HSE06, HISS and r²SCAN", "inverted": "DD-r²SCAN"}, "range_of_λ_among_the_hybrids_as_percent_of_its_mean": 27}, "atoms_in_HSE06": {"orbital_that_takes_the_carrier": "By Löwdin's projections at x = 0.5 and one k-point, which can make like atoms differ, it has 56% on O5 (mostly p), 13% on O9 (mostly p), 9% on O4 (mostly p) and 6% on O10 (mostly p), and 8% on the half of the atoms that is furthest from the defect.", "bonds_and_near_distances_that_change_most_Å_from_+1_to_0": ["O5–Ga1 1.901 → 1.757", "O6–Ga1 1.971 → 2.090", "O5–Si1 1.689 → 1.587", "O6–Ga2 1.927 → 1.877", "O9–Si2 1.641 → 1.605", "Si1–O10 1.586 → 1.621"], "columns": "atom | place at x = 0, in Å from the defect's middle | move to x = 1, in Å | moments at x = 0 and 1, in μB | Bader charges likewise", "nearest_atoms": ["Ga1 | -0.26 1.42 0.77 | -0.10 0.19 0.05 | 0.01 0.00 | 2.04 2.04", "Ga2 | 0.26 -1.42 -0.77 | -0.10 0.08 0.10 | 0.00 0.00 | 2.02 2.03", "O1 | -0.81 -2.24 -1.82 | -0.01 -0.03 0.08 | 0.00 0.00 | -1.46 -1.48", "O2 | 1.32 -1.62 0.58 | 0.00 0.00 0.00 | 0.00 0.00 | -1.45 -1.47", "O3 | 1.32 1.72 1.41 | -0.03 -0.04 -0.02 | 0.00 0.00 | -1.49 -1.51", "O4 | -1.56 0.74 1.75 | 0.06 -0.07 0.09 | 0.05 0.00 | -1.47 -1.52", "O5 | -0.99 3.02 0.04 | -0.06 0.05 0.09 | 0.73 0.00 | -0.93 -1.51", "O6 | -0.07 0.47 -0.95 | -0.02 0.04 0.01 | 0.00 0.00 | -0.67 -0.66", "O7 | 1.23 0.13 -1.58 | -0.04 0.00 -0.02 | 0.00 0.00 | -0.84 -0.88", "Si1 | -2.16 3.44 -1.10 | 0.10 0.00 0.06 | 0.02 0.00 | 3.33 3.34", "O8 | 2.04 2.19 3.88 | -0.01 0.00 -0.02 | 0.00 0.00 | -1.67 -1.68", "O9 | -1.18 3.97 -2.25 | -0.07 0.00 -0.09 | 0.10 0.00 | -1.59 -1.68", "O10 | -3.05 4.50 -0.33 | 0.01 0.09 -0.13 | 0.04 0.00 | -1.64 -1.67", "Si2 | -0.58 5.38 -2.82 | -0.04 -0.02 -0.02 | 0.00 0.00 | 3.35 3.35"]}, "curves_in_HSE06": {"columns": "x | Q in u½Å | the cell's energy in eV above its own minimum, of Ga_Si–Ga_Si(+1) | of Ga_Si–Ga_Si(0). Brackets mark a point that the curve leaves out, as one charge's electrons are changing their state there or before it, and a dash one that wasn't obtained.", "points": ["-1.78 | -5.48 | 2.607 | 7.289", "-1.32 | -4.06 | 1.406 | 5.227", "-0.87 | -2.69 | 0.608 | 3.537", "-0.45 | -1.38 | 0.157 | 2.197", "0.00 | 0.00 | 0.000 | 1.095", "0.25 | 0.77 | 0.044 | 0.633", "0.50 | 1.54 | 0.164 | 0.289", "0.75 | 2.31 | (0.310) | 0.074", "1.00 | 3.08 | (0.423) | 0.000", "1.35 | 4.15 | (0.626) | 0.152", "1.68 | 5.18 | (1.085) | 0.614", "2.01 | 6.21 | – | 1.414", "2.35 | 7.25 | – | 2.615"]}, "host_crystal": {"primitive_cell_Å": ["4.9192 0.0000 0.0000", "-2.4596 4.2602 0.0000", "0.0000 0.0000 5.4160"], "supercell_matrix": [[-2, 1, 0], [-2, -3, 0], [2, 1, 2]], "nearest_image_Å": 13, "means_over_directions_in_r²SCAN": {"optical_permittivity": 2.4, "static_permittivity": 4.5, "mean_longitudinal_optical_phonon_meV": 124}, "masses_of_one_band_and_valley_in_HSE06": {"electron": {"density_of_states": 0.49, "harmonic_mean": 0.49}, "hole": {"density_of_states": 4.2, "harmonic_mean": 3.0}}}, "notes_on_the_results": {"notes_with_values_in_HSE06_unless_they_name_another_method": ["The search for starts, in HSE06 or r²SCAN, met a state well under its own lowest Ga_Si–Ga_Si(+1), at this charge or another, in which the host had rearranged further or another defect had formed. That state wasn't taken as a start.", "In r²SCAN the search's lowest Ga_Si–Ga_Si(0) had a net spin of 2 μB, but that method's values here are at HSE06's spin.", "In r²SCAN an atom ended over 0.25 Å from its start, so the values are for another structure than HSE06's.", "In r²SCAN an atom moves by over 0.6 Å, so one straight vibration describes the change only roughly.", "A level that involves a strongly relaxed state can depend on the cell. "]}, "run_times": ["HSE06 relaxation and search for lower electronic states in our DFT code, 3 runs (144 atoms): 18 to 27 s each on one H100.", "HSE06 in our DFT code: both charges' relaxations, the points of both curves, and the searches for lower electronic states (144 atoms): 174 s on one H100.", "HSE06 relaxation of the perfect supercell, and band edges in the primitive cell, in our DFT code (144 atoms): 15 s on one H200.", "HSE06 electron–phonon couplings with the band edges in our DFT code (144 atoms): 121 s on one H100.", "DD-r²SCAN in our DFT code: both charges' relaxations, the points of both curves, and the searches for lower electronic states (144 atoms): 209 s on one H100.", "DD-r²SCAN relaxation of the perfect supercell, and band edges in the primitive cell, in our DFT code (144 atoms): 14 s on one H200.", "HISS in our DFT code: both charges' relaxations, the points of both curves, and the searches for lower electronic states (144 atoms): 188 s on one H100.", "HISS relaxation of the perfect supercell, and band edges in the primitive cell, in our DFT code (144 atoms): 24 s on one H200.", "r²SCAN in our DFT code: both charges' relaxations, the points of both curves, and the searches for lower electronic states (144 atoms): 936 s on 32 vCPUs (AMD EPYC 9755).", "r²SCAN relaxation of the perfect supercell, and band edges in the primitive cell, in our DFT code (144 atoms): 10 s on 32 vCPUs (AMD EPYC)."]}